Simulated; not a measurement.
{"formula": "Y2ScInS6", "space_group": "R3", "property": "Raman spectrum", "method": {"name": "harmonic modes at Γ, from force constants, Born charges and Raman tensors by perturbation theory in r²SCAN, with Placzek's formula for a powder's areas at 532 nm and 300 K, off resonance", "program": "The DFT code, with our own scripts for the modes, their symmetries and their areas", "known_error": "In our tests on 40 insulators, half of 110 measured Raman lines were met within 1.4%, and nine in ten within 7%; the line of largest area was the one that is measured strongest in 8 of 10 crystals (whose spectra we took from memory), and no efficiency was set against a measured one."}, "notes": ["Strongest means of largest area. Widths aren't calculated, and a narrow line may stand taller.", "Only a few kinds of bond are examined in naming a mode's motion, so it may also stretch others.", "Stability away from Γ wasn't calculated.", "The remaining notes are on the crystal's structure and ground state.", "The gap in r²SCAN is typically 20 to 30% too narrow, by our tests."], "caution": "Some of these results are doubtful; see the notes after them.", "values": {"lines_allowed_by_symmetry": 18, "strongest_line_cm-1": 311, "strongest_line_percent_of_area": 13, "strongest_line_efficiency_1e-9_per_cm_per_sr": 280, "total_efficiency_1e-9_per_cm_per_sr": 2200, "lines": [{"frequency_cm-1": 83, "symmetry": "A", "area_percent_of_strongest": 10, "kinetic_energy_and_motion": "In 44%, Y 38%, S 16%"}, {"frequency_cm-1": 101, "symmetry": "E", "area_percent_of_strongest": 32, "kinetic_energy_and_motion": "In 51%, Y 36%"}, {"frequency_cm-1": 113, "symmetry": "A", "area_percent_of_strongest": 62, "kinetic_energy_and_motion": "Y 52%, Sc 17%, S 15%"}, {"frequency_cm-1": 124, "symmetry": "E", "area_percent_of_strongest": 16, "kinetic_energy_and_motion": "Y 57%, S 24%"}, {"frequency_cm-1": 142, "symmetry": "E", "area_percent_of_strongest": 72, "kinetic_energy_and_motion": "S 92%"}, {"frequency_cm-1": 151, "symmetry": "A", "area_percent_of_strongest": 9, "kinetic_energy_and_motion": "S 70%, Y 21%"}, {"frequency_cm-1": 178, "symmetry": "E", "area_percent_of_strongest": 43, "kinetic_energy_and_motion": "S 78%"}, {"frequency_cm-1": 199, "symmetry": "E", "area_percent_of_strongest": 83, "kinetic_energy_and_motion": "Y 40%, S 38%, Sc 16%"}, {"frequency_cm-1": 201, "symmetry": "A", "area_percent_of_strongest": 10, "kinetic_energy_and_motion": "S 76%"}, {"frequency_cm-1": 226, "symmetry": "A", "area_percent_of_strongest": 20, "kinetic_energy_and_motion": "S 36%, Y 28%, Sc 27%"}, {"frequency_cm-1": 231, "symmetry": "E", "area_percent_of_strongest": 89, "kinetic_energy_and_motion": "S 81%"}, {"frequency_cm-1": 249, "symmetry": "E", "area_percent_of_strongest": 12, "kinetic_energy_and_motion": "S 59%, Sc 33%; stretches Sc–S"}, {"frequency_cm-1": 254, "symmetry": "A", "area_percent_of_strongest": 26, "kinetic_energy_and_motion": "S 74%"}, {"frequency_cm-1": 275, "symmetry": "E", "area_percent_of_strongest": 47, "kinetic_energy_and_motion": "S 93%"}, {"frequency_cm-1": 280, "symmetry": "A", "area_percent_of_strongest": 26, "kinetic_energy_and_motion": "S 79%, Sc 17%; stretches Sc–S"}, {"frequency_cm-1": 306, "symmetry": "A", "area_percent_of_strongest": 63, "kinetic_energy_and_motion": "S 98%"}, {"frequency_cm-1": 311, "symmetry": "E", "area_percent_of_strongest": 100, "kinetic_energy_and_motion": "S 91%"}, {"frequency_cm-1": 332, "symmetry": "A", "area_percent_of_strongest": 61, "kinetic_energy_and_motion": "S 99%"}], "optical_modes_by_where_symmetry_allows_them": {"Raman and infrared": "9A + 9E"}, "mean_electronic_permittivity": 6.56}, "structure": {"cell": {"a": 6.731, "c": 17.961}, "sites": [["Y", "3a", 0, 0, 0], ["Y", "3a", 0, 0, 0.4954], ["Sc", "3a", 0, 0, 0.6978], ["In", "3a", 0, 0, 0.2024], ["S", "9b", 0.0415, 0.348, 0.7683], ["S", "9b", 0.0427, 0.684, 0.2684]], "relaxed_in": "r²SCAN", "starting_structure": "a calculated one from the Alexandria database"}, "ground_state": {"method": "r²SCAN", "program": "dft", "energy_above_hull_meV_per_atom": 52, "magnetic_order": "none"}, "notes_on_the_results": {"notes": ["The line at 231 cm⁻¹ is 89% as strong as the strongest, so a small error could make them change places.", "For the three strongest lines, the sites with at least 15% of the kinetic energy are: S2 (52%) and S1 (39%) in the E line at 311 cm⁻¹; S2 (47%) and S1 (34%) in the E line at 231 cm⁻¹; S1 (28%), Y1 (26%) and Sc (16%) in the E line at 199 cm⁻¹. An element's sites are numbered in the structure's order.", "With a least direct gap of only 2.31 eV in r²SCAN, the Raman strengths are rough, and in our test a gap of 1.2 eV gave ZnO the wrong strongest line. They grow fast as a gap narrows, so any error in the gap shows in them, and a laser of 2.33 eV that is near the real gap, or above it, gives other strengths, by resonance.", "Polar modes are given at their transverse frequencies, with only the Raman area that is scattered within about 15 cm⁻¹ of those. Their longitudinal and oblique waves scatter at other frequencies, up to 363 cm⁻¹, and are left out of the lines, the total and the shares."]}, "run_times": {"this_property": ["r²SCAN DFPT Γ-point phonons, permittivity and Born charges with their ground state (10 atoms, 4×4×4 k-mesh, further k-points of its own for the field's response): 39 s on 16 vCPUs (Intel Xeon).", "r²SCAN DFPT Raman tensors and χ⁽²⁾ with their ground state (10 atoms, 4×4×4 k-mesh, further k-points of its own for the field's response): 50 s on 16 vCPUs (AMD EPYC).", "Together these used 24 vCPU-minutes."]}}